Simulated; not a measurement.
{"formula": "NaLi2PSe4", "space_group": "I-42m", "property": "spin–orbit splittings at the band edges", "method": {"name": "r²SCAN with spin–orbit coupling", "program": "dft", "known_error": "In our tests on 11 semiconductors with no atom heavier than tellurium, r²SCAN's split-off energies were typically 5% under the measured ones (in Carrier and Wei, arXiv:cond-mat/0403409), while its gaps are usually too narrow, and its spin splittings have had only one test against measurement (Sakano et al., arXiv:1205.3005)."}, "notes": ["The bands, and so the gap, were made self-consistent with spin–orbit coupling, with no atom moved.", "Coordinates of k are in the reciprocal axes of the conventional cell.", "The remaining notes are on the crystal's structure and ground state.", "The gap in r²SCAN is typically 20 to 30% too narrow, by our tests."], "values": {"r²SCAN_gap_without_the_coupling_eV": 1.79, "r²SCAN_gap_with_the_coupling_eV": 1.75, "valence_top_at": "near k = (0.03, 0, 0.99)", "conduction_bottom_at": "zone-boundary point k = (0, 0, 1)", "valence_split_off_energy_eV": 0.21, "valence_spin_splitting_meV": 14, "valence_spin_splitting_coefficient_α_eV_Å": 0.24, "conduction_spin_splitting_meV": 0, "conduction_spin_splitting_coefficient_α_eV_Å": "under 0.05"}, "structure": {"cell": {"a": 6.63, "c": 8.506}, "sites": [["Na", "2a", 0, 0, 0], ["Li", "4d", 0, 0.5, 0.25], ["P", "2b", 0, 0, 0.5], ["Se", "8i", 0.1952, 0.1952, 0.3537]], "relaxed_in": "r²SCAN", "starting_structure": "a guess, made by putting other elements into another crystal's structure, and relaxing or resizing it with learned potentials"}, "ground_state": {"method": "r²SCAN", "program": "dft", "energy_above_hull_meV_per_atom": 0, "magnetic_order": "none"}, "notes_on_the_results": {"notes": ["Without the coupling, the valence edge at the zone-boundary point k = (0, 0, 1) has three levels within 104 meV. With it, the second pair of levels there lies 92 meV lower than the first, and the third 267 meV lower. That fits one threefold level which the crystal field has split, with a split-off energy of 206 meV, though the levels' orbitals weren't examined.", "Without the coupling, the conduction edge isn't a threefold level that lies clear of the other bands, so it gets no split-off energy.", "Spins at the valence edge: the band's two branches lie 14 meV apart. The edge lies 0.031 Å⁻¹ from the zone-boundary point k = (0, 0, 1), where time reversal makes them meet, and 4.0 meV higher than the band there. Near that point they part by 2αk, with a linear coefficient α of 0.24 eV Å across [0 0 1] and next to nothing along it. The spins turn the opposite way to k as k goes round the point, in Dresselhaus's pattern. Their component along any one axis makes up at most 50% of their squared length, with each direction of k weighted by its splitting squared. Rashba's pattern makes up 0% of the spins' squared length, with the same weights.", "Spins at the conduction edge: the band's two branches lie within 1 meV of each other. Near the zone-boundary point k = (0, 0, 1) they have no splitting that is linear in k, or one with a coefficient under 0.05 eV Å. The fit gives about 0.009, which is too small to be resolved here."]}, "run_times": {"this_property": ["r²SCAN+SOC single point with band energies (8 atoms, 75 k-points, with a search for the band edges over many further k-points): 10 s on 16 vCPUs (AMD EPYC)."]}}